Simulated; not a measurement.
{"formula": "Th3In5", "space_group": "Cmcm", "property": "surface energy and work function", "of": {"face": "(1 1 1)", "termination": "Th, with Th at 0.49 Å and 3 In at 0.77 Å beneath it as cut"}, "method": {"name": "r²SCAN on a slab", "program": "dft", "known_error": "In our r²SCAN tests, work functions were 0.2 eV too low on average and up to 0.7 (37 faces of 16 crystals), and five elements' mean surface energies within 21% of measurement; compounds' are untested."}, "notes": ["The surface stress is rough: in our test on one face of a metal, it went from 0.8 to 1.9 N/m with the mesh and the thickness.", "The cut breaks 19.8 Th–In (3.17 to 3.51 Å) and 3.7 In–In (3.35 to 3.58 Å) bonds per nm², for the two new faces together.", "The slab is bare and stoichiometric. A learned potential (PET-OMat) chose its cut and starting positions, from which r²SCAN relaxed it. A reconstruction may have been missed, and no other thickness was tried.", "The values leave out spin–orbit coupling."], "values": {"surface_energy_J_per_m2": 1.09, "work_function_eV": 3.34, "tensile_surface_stress_averaged_over_directions_N_per_m": 1.1, "outer_atoms_move_out_from_slab_middle_A": {"Th": -0.26}}, "structure": {"cell": {"a": 10.309, "b": 8.279, "c": 10.412}, "sites": [["Th", "4c", 0, 0.1338, 0.25], ["Th", "8e", 0.2943, 0, 0], ["In", "4c", 0, 0.52, 0.25], ["In", "8f", 0, 0.1915, 0.5513], ["In", "8g", 0.2085, 0.7848, 0.25]], "relaxed_in": "r²SCAN", "starting_structure": "a calculated one from the Materials Project", "slab": {"atoms": 32, "thickness_A": 11.0, "surface_cell": {"a": 6.61, "b": 12.33, "gamma": 83.4}}}, "ground_state": {"method": "r²SCAN", "program": "dft", "energy_above_hull_meV_per_atom": 0, "magnetic_order": "none"}, "notes_on_the_results": {"notes": ["Another cut of this face gives 1.04 J/m²."]}, "run_times": {"this_property": ["The learned potential PET-OMat, first guess at the structure, which DFT may not use (16 atoms): 8 s on 4 vCPUs (AMD EPYC).", "The learned potential PET-OMat, screening and relaxations of candidate slabs, 3 runs (at most 112 atoms): from 31 s (1 face) to 4.3 min (14 faces) on 16 vCPUs (AMD EPYC), summing to 5.8 min.", "r²SCAN relaxation in a fixed cell, 5 runs (cell with vacuum): from 32 s (16 atoms, 36 k-points, 5 steps) to 81 s (32 atoms, 24 k-points, 6 steps) on 16 vCPUs (AMD EPYC), summing to 5.1 min.", "r²SCAN single point, 8 runs: from 29 s (16 atoms, 567 k-points) to 90 s (32 atoms, 54 k-points, cell with vacuum) on 16 vCPUs (AMD EPYC), summing to 7.5 min.", "Together these used 4.9 vCPU-hours.", "These runs were for 5 cuts of its faces together."]}}